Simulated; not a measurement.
{"formula": "Li2VO2(PO4)", "space_group": "Pna2_1", "property": "lattice thermal conductivity", "of": {"temperature_K": 600}, "method": {"name": "the phonons' Boltzmann equation with three-phonon, four-phonon and isotope scattering, and wave-like tunnelling between branches, on forces from r²SCAN", "program": "The DFT code, phono3py 4.13 and FourPhonon 1.3, with our own scripts for the force constants", "known_error": "In our tests near 300 K, some in PBEsol, crystals that were too anharmonic for this method or had imaginary modes came out at 0.3 to 4 times the measured value."}, "notes": ["The crystal is taken as perfectly ordered, and any mixing of its elements on one kind of site, as in a solid solution, would usually lower the conductivity, and greatly if their masses differ widely.", "An element's sites are numbered in the order in which the structure lists them.", "Wavevectors q are in the reciprocal axes of the conventional cell.", "The remaining notes are on the crystal's structure and ground state.", "In a chromate or an alkali metal's vanadate, the gap in r²SCAN can be too wide, as four were by 15 to 23% in our tests."], "caution": "Some of these results are doubtful; see the notes after them.", "structure": {"cell": {"a": 10.295, "b": 4.63, "c": 8.52}, "sites": [["Li", "4a", 0.0885, 0.0262, 0], ["Li", "4a", 0.1317, 0.5343, 0.2976], ["V", "4a", 0.1094, 0.481, 0.6792], ["P", "4a", 0.2181, 0.0827, 0.4809], ["O", "4a", 0.0121, 0.2992, 0.1501], ["O", "4a", 0.0489, 0.2564, 0.8064], ["O", "4a", 0.0817, 0.232, 0.4894], ["O", "4a", 0.2125, 0.7361, 0.1182], ["O", "4a", 0.215, 0.757, 0.49], ["O", "4a", 0.221, 0.6876, 0.8236]], "relaxed_in": "r²SCAN", "starting_structure": "a calculated one from the Materials Project"}, "values": {"conductivity_W_per_m_K": null}, "ground_state": {"method": "r²SCAN", "program": "dft", "energy_above_hull_meV_per_atom": 4, "magnetic_order": "none"}, "notes_on_the_results": {"notes": ["The conductivity isn't settled, since the calculation gives its phonons a mean width of 10.8% of their frequencies, which is too wide for the method, whose limit is 8%. That width may be the method's error, since the crystal has stiff bonds, with phonons up to 1177 cm⁻¹, and where such bonds swing, as in a molecular ion, this method can overstate four-phonon scattering. Without four-phonon scattering, whose calculated rates are unsure once they are so high, the mean width would be 5.3%. The fitted force constants give no imaginary phonon.", "The solution itself came to 1.54 W/(m K), as a mean over directions. That and the figures below may be far off, and count as no values. In our tests, crystals that were too anharmonic mostly came out at 0.4 to 0.9 times their measured conductivities, but CuI at 4 times. The force constants were fitted to the forces in 70 randomly displaced supercells, with Born charges found by perturbation theory with r²SCAN.", "By direction, the solution came to 1.08 W/(m K) along a, 1.79 along b and 1.77 along c.", "The heat capacity is 3.58 MJ/(m³ K). In displacements as large as classical thermal motion's, the cubic forces are 20% of the harmonic ones. The strongest bonds set that figure, which says little of a loosely held atom. Over all the modes, most of which carry little heat, the phonons' widths are on average 10.8% of their frequencies, and would be 5.3% without four-phonon scattering. Four-phonon collisions make 23% of the scattering of those that carry the heat.", "Half of the heat is carried by phonons below 70 cm⁻¹, and nine tenths below 448, in a spectrum that reaches 1177 and whose widest gap runs from 647 to 909. Half is carried by free paths of over 5.1 nm, in modes that hold 0.54% of the heat capacity. Half is carried by phonons that are faster than 3.2 km/s, and half by those that live longer than 1.3 ps. These medians follow whichever modes still carry the heat, so more scattering can raise them.", "By frequency, in steps of 200 cm⁻¹ from zero, the shares of the heat are 86, 3, 2, 1, 2 and 6%. By branch, counted from the lowest at each wavevector, the first 6 carry 21, 25, 18, 3, 6 and 1%, and the other 114 together 25%.", "These are the 8 modes with the largest shares of the heat on this mesh of 105 wavevectors, each with its number of equivalent wavevectors, its frequency, speed and lifetime, and their joint share: branch 3 at q = (0, 1/7, 0), ×2, 70 cm⁻¹, 6.2 km/s, 3.4 ps, 6.7%; branch 3 at q = (0, 0, 1/5), ×2, 53 cm⁻¹, 6.3 km/s, 4.2 ps, 5.7%; branch 2 at q = (0, 1/7, 1/5), ×4, 54 cm⁻¹, 4.0 km/s, 4.4 ps, 5.6%; branch 2 at q = (1/3, 1/7, 1/5), ×8, 67 cm⁻¹, 3.6 km/s, 2.3 ps, 4.6%; branch 1 at q = (0, 0, 1/5), ×2, 29 cm⁻¹, 3.7 km/s, 7.8 ps, 3.6%; branch 2 at q = (1/3, 0, 0), ×2, 39 cm⁻¹, 3.2 km/s, 4.0 ps, 2.4%; branch 3 at q = (0, 1/7, 1/5), ×4, 82 cm⁻¹, 5.3 km/s, 1.0 ps, 2.3%; branch 2 at q = (1/3, 1/7, 0), ×4, 57 cm⁻¹, 3.5 km/s, 2.2 ps, 2.2%. The modes nearest Γ also stand for the longer waves that the mesh misses, so their shares, and those of the lowest frequencies, depend on the mesh. The four-phonon rates are sampled at random, so the lifetime and share of a mode that is scattered mostly that way can be far off.", "It would be 17% higher without four-phonon scattering, the same with one isotope of each element, and the same by relaxation times, which treat every collision as resisting the flow. Tunnelling between modes gives 50% of it, or 0.78 W/(m K), which is left out of the shares of the heat above. Our own correction for the longest sound waves, which phono3py's mesh samples poorly, gives 9% of the conductivity. In grains of 100 nm, whose walls scatter every phonon, it is 1.48 W/(m K), or 96% as much. That includes 0.78 W/(m K) of tunnelling, which was calculated again with the walls' scattering added to the modes' widths. Of the heat in those grains, tunnelling aside, half is carried below 73 cm⁻¹ and nine tenths below 566, and the lowest three branches carry 61%. With tunnelling, the conductivity within such a grain is 1.05 W/(m K) along a, 1.71 along b and 1.67 along c. Tunnelling isn't calculated again for the mean values without four-phonon scattering and with one isotope of each element, but is held at 0.78 W/(m K).", "By the fitted force constants, the lowest optical mode at Γ is 77 cm⁻¹, with 58% of its kinetic energy on O (25% on O6 and 17% on O4), 21% on P and 15% on V; and the lowest mode of the waves that double the cell, at q = (1/2, 0, 0), is 50 cm⁻¹, moving the atoms mostly along b, with 49% of its kinetic energy on O, 29% on V and 16% on P. A mode can be low because its atoms are heavy, so these shares needn't show which atom is held most loosely.", "At 600 K its phonons are strongly damped. Heat then also shifts their frequencies, which is left out, and can change the value by a third or more. The widths and the four-phonon share may be too high, and the conductivity too low, since the crystal has stiff bonds, with phonons up to 1177 cm⁻¹, and where such bonds swing, as in a molecular ion, this method can overstate four-phonon scattering.", "A separate calculation of its harmonic spectrum, by frozen waves, found no imaginary mode at its own wavevectors."]}, "run_times": {"this_property": ["Drawing of randomly displaced supercells: 5 s on 4 vCPUs (AMD EPYC).", "r²SCAN single point, 74 runs: from 7 s (120 atoms, 3 k-points) to 35 s (200 atoms, 4 k-points) on 16 vCPUs, summing to 22 min.", "r²SCAN DFPT permittivity and Born charges with their ground state (40 atoms, 45 k-points, further k-points of its own for the field's response): 27 s on 16 vCPUs (AMD EPYC).", "phono3py and FourPhonon, phonon Boltzmann transport with three-phonon scattering and randomly sampled four-phonon processes, after a fit of force constants to given forces (40 atoms, 105 three-phonon q-points): 13 min on 16 vCPUs (AMD EPYC).", "Together these used 9.3 vCPU-hours."]}}